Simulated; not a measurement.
{"formula": "CoTe2", "space_group": "P-3m1", "property": "phonon-limited electrical resistivity", "method": {"name": "Harmonic phonons and their coupling to the electrons by linear response in PBEsol, with spin–orbit coupling, and then the Boltzmann equation, whose result our own script scales to the converged plasma energy", "program": "dft", "known_error": "In our tests on 16 heavy metals it gave 0.6 to 1.3 times the measured resistivities, and typically 0.85 times."}, "notes": ["The mesh of phonons stands for a supercell 11 Å wide. The electrons' smearing of 0.4 eV, with which the phonons were calculated, can hide a weak charge-density wave. For the sums over the Fermi surface, the phonons and their coupling were interpolated onto a much denser mesh.", "The resistivity that is given without an axis is the inverse of the conductivity's mean over directions, the mean free path is a mean too, and the plasma energy a root mean square.", "In our tests on 19 superconductors, which were without spin–orbit coupling, λ in PBEsol missed the value inferred from experiment by a factor of 1.4 on average.", "It's in PBEsol since we don't run r²SCAN's linear response with spin–orbit coupling.", "The remaining notes are on the crystal's structure and ground state.", "A real form can lie above another if it is made at high pressure or temperature. DFT can also misrank two forms, as r²SCAN puts rutile above anatase, and hcp Co above bcc."], "caution": "Some of these results are doubtful; see the notes after them.", "values": {"resistivity_300K_microohm_cm": 25, "resistivity_by_axis_300K_microohm_cm": {"a": 20, "c": 46}, "resistivity_rise_300K_percent_per_K": 0.36, "resistivity_77K_microohm_cm": 4.5, "resistivity_of_8nm_wire_along_best_of_three_axes_300K_microohm_cm": 35, "current_weighted_mean_free_path_300K_nm": 6.5, "drude_lifetime_300K_fs": 9.8, "electronic_thermal_conductivity_by_wiedemann_franz_300K_W_per_m_K": 29, "plasma_energy_eV": 4.5, "plasma_energy_by_axis_eV": {"a": 5.0, "c": 3.4}, "root_mean_square_fermi_speed_1e6_m_per_s": 0.59, "states_of_both_spins_at_fermi_level_per_eV_per_atom": 0.48, "electron_phonon_coupling_lambda": 0.47, "transport_electron_phonon_coupling": 0.44, "phonon_energy_below_which_half_of_the_transport_coupling_lies_meV": 12, "phonon_energy_below_which_half_of_the_resistivity_at_77K_lies_meV": 10}, "structure": {"cell": {"a": 3.748, "c": 5.542}, "sites": [["Co", "1a", 0, 0, 0], ["Te", "2d", "1/3", "2/3", 0.2382]], "relaxed_in": "r²SCAN+rVV10", "starting_structure": "a calculated one from the Materials Project"}, "ground_state": {"method": "r²SCAN+rVV10", "program": "dft", "energy_above_hull_meV_per_atom": 21, "magnetic_order": "none"}, "notes_on_the_results": {"notes": ["The values aren't for the structure given, but for the one to which it relaxes again in PBEsol without dispersion forces or spin–orbit coupling, where its volume is 3.9% smaller and its cell's proportions change by 3%.", "In μΩ cm, the resistivity is 1207 times the transport coupling, λ_tr, over the square of the plasma energy in eV, times 0.97 for how fully 300 K excites the phonons, and times 0.97 for the rest: the current favours the states that scatter least, and the bands change within kT of the Fermi level. The rise with temperature and the value at 77 K are by Ziman's formula, which at 77 K lay 10 to 80% above the full Boltzmann equation in our tests.", "The wire is a square one along a, the best of three directions at right angles, whose walls scatter every electron diffusely. Wires in other directions may differ: in our two tests on cubic metals, they gave up to 7% more in NiAl, and about twice as much in ReO₃.", "The mean free path isn't scaled to the converged plasma energy, and its convergence with the mesh for the Fermi surface wasn't checked. With an eighth of the points on the mesh for the Fermi surface, the resistivity comes out within 1%, and the wire's differs by 1%. The full mesh's density of states is within 3% of the converged one. The phonons' own mesh wasn't refined. At q = (0.5, 0, 0) and q = (0.5, 0, 0.5) in the reciprocal axes of the cell that is given, where a distortion would double the primitive cell, the phonons are merely interpolated, so an instability there could be missed.", "The remaining notes are on the crystal's structure and ground state.", "The crystal lies 21 meV per atom above another structure of this formula, a measured one (COD 1011357) in space group Pnnm."]}, "run_times": {"this_property": ["PBEsol single point (3 atoms, 144 k-points): 4 s on 4 vCPUs (Intel Xeon Platinum 8488C).", "PBEsol relaxation, 2 runs (3 atoms): 21 s (700 k-points, 7 steps) and 34 s (4,212 k-points, 5 steps) on 4 vCPUs.", "PBEsol+SOC DFPT electron–phonon coupling with its ground state, Boltzmann resistivity and Eliashberg equations (3 atoms, 486 k-points, 18-point q-mesh, 9,216-point fine k- and q-mesh): 23 min on 60 vCPUs (Intel Xeon).", "Together these used 23 vCPU-hours."]}}